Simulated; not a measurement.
{"formula": "Ga7AlO12", "space_group": "P-1", "property": "barrier to an ion's migration", "of": {"ion": "Al", "charge": 3, "mechanism": "vacancy", "path": "the easiest"}, "method": {"name": "r²SCAN in a supercell, on paths from nudged elastic bands in the learned potential PET-OMat", "program": "The DFT code, with UPET 0.3.1 and ASE 3.30 for the paths"}, "notes": ["The barrier is the least energy, above the lowest form of one isolated vacancy, at which the hops that were found join into an endless path. The energy to make the vacancy, its binding to other defects, and zero-point motion are left out.", "The potential's own figures and the size corrections come from structures that the learned potential PET-OMat relaxed and DFT didn't. The potential was trained on PBE, and has no notion of charge.", "Each energy has its own size correction, for the strain between the defect and its periodic copies, which the potential finds in a cell of 320 atoms. By a sum over point charges, the charge's interaction with its copies makes the barrier too high by about 5.7 eV divided by the static permittivity, which wasn't calculated.", "Within one search, any second potential only recalculates the energies, with no atom moved, and its figures aren't given here.", "The search follows a limited number of forms and hops, and can miss a lower path.", "Fixed settings of the search for hops, unless a run says otherwise: BFGS relaxes the defect's forms to 0.015 eV/Å or for 150 steps, whichever comes first. Each hop is first relaxed halfway along, in up to 5 of the roomiest ways past the atoms in between. Only hops that may bear on a barrier, and a few more, get a band, by one of those ways. Another way gets one only if its middle lies below that band's top, so a lower way can be missed. A band starts with 5 to 9 images between its ends, and has springs of 1 eV/Å² and the improved tangent. FIRE moves it to 0.3 eV/Å or for 25 steps, and then, with its top image climbing and looser limits for the others, to 0.04 eV/Å or for 80 steps. A band that passes a resting place is split there. A top image that hasn't settled is then moved on its own, by BFGS. A hop is given up if its ends relax to other places, if over 0.12 eV/Å is left on its top image, or if an atom jumps over 2.2 Å between images. In a larger cell BFGS relaxes each form and saddle to 0.01 eV/Å or for 110 steps, with a saddle kept from moving along its band. Any band still running 120 minutes into the search is stopped, and so is any relaxation at 180 minutes.", "Fixed settings of DFT's correction of a hop: it takes up to 10 quasi-Newton steps, which start from the potential's force constants and move no atom over 0.2 Å. They end once the next is predicted to change the energy by under 0.02 eV, or 0.06 after the last that is allowed, and that change is added. A saddle whose first forces reach 0.15 eV/Å (rms) is also tested by a step off it, if any step is left.", "The remaining notes are on the crystal's structure and ground state.", "The gap in r²SCAN is typically 20 to 30% too narrow, by our tests."], "caution": "Some of these results are doubtful; see the notes after them.", "values": {"barrier_by_its_own_sites_alone_eV": 4.9, "path_crosses_the_crystal": "along [0 1 −1]", "hops_calculated_in_DFT": [{"between": "two Al sites", "length_Å": 4.84, "saddle_above_the_lowest_form_eV": 4.88}, {"between": "two Al sites", "length_Å": 4.97, "saddle_above_the_lowest_form_eV": 4.9}], "neighbours_of_the_moving_ion": {"at_the_limiting_saddle": "3 O at 1.69 to 1.80 Å, 1 more O at 2.15 Å and 2 Ga at 2.45 to 2.77 Å", "nearest_other_atom_there": "O at 2.56 Å", "nearest_O_there_had_they_not_moved": "1.48 to 2.32 Å", "nearest_O_when_it_is_on_its_lattice_site": "6 at 1.87 to 2.00 Å"}, "size_correction_in_the_barrier_eV": 0.15, "by_the_learned_potential_alone": {"barrier_by_its_own_sites_alone_eV": 4.76, "energies_along_the_limiting_hop_without_size_correction_eV": [0.01, 0.53, 1.82, 2.05, 3.26, 4.61, 3.02, 1.9, 1.63, 0.35, 0.0], "limiting_hop_bows_by_Å": 0.5}}, "structure": {"cell": {"a": 7.48, "b": 7.593, "c": 8.363, "alpha": 72.73, "beta": 75.3, "gamma": 67.4}, "sites": [["Ga", "2i", 0.0273, 0.291, 0.2881], ["Ga", "2i", 0.0935, 0.0899, 0.7048], ["Ga", "2i", 0.1635, 0.6586, 0.0444], ["Ga", "2i", 0.2259, 0.4576, 0.4614], ["Ga", "2i", 0.2768, 0.0415, 0.0368], ["Ga", "2i", 0.3427, 0.8434, 0.4545], ["Ga", "2i", 0.4102, 0.4113, 0.7969], ["Al", "2i", 0.4709, 0.21, 0.2102], ["O", "2i", 0.0376, 0.3103, 0.5267], ["O", "2i", 0.0516, 0.276, 0.0557], ["O", "2i", 0.1235, 0.8831, 0.618], ["O", "2i", 0.1249, 0.8677, 0.1315], ["O", "2i", 0.197, 0.4721, 0.6954], ["O", "2i", 0.2207, 0.4358, 0.2195], ["O", "2i", 0.2924, 0.0622, 0.2753], ["O", "2i", 0.3099, 0.0189, 0.8047], ["O", "2i", 0.3752, 0.6338, 0.3697], ["O", "2i", 0.3802, 0.6229, 0.878], ["O", "2i", 0.4496, 0.2231, 0.4359], ["O", "2i", 0.4619, 0.1936, 0.9779]], "relaxed_in": "r²SCAN", "starting_structure": "an ordered model of a disordered alloy, made by putting other elements into a structure from the Materials Project or the Crystallography Open Database and relaxing it with the learned potential PET-OMat"}, "ground_state": {"method": "r²SCAN", "program": "dft", "energy_above_hull_meV_per_atom": 2, "magnetic_order": "none"}, "notes_on_the_results": {"notes": ["Only hops between Al's own sites were tried, and the limiting one is 4.97 Å long, while Ga has like sites 3.01 Å from them. A path by way of those is probably lower, so this needn't be Al's real barrier. In three zinc-blende alloys, an ion's barrier by such long hops was 1.7 to 2.3 times that by short ones, at a composition where it had most of the sites.", "The supercell has 80 atoms and repeats every 8.4 Å, with the crystal's lattice held. The vacancy is made by removing Al³⁺, against a uniform background charge, so no polaron goes with it. A real vacancy may take a lower charge than that. PET-MAD was tried first, but didn't reach the saddle of a hop that might decide the barrier.", "On the potential's vacancy and saddle, r²SCAN found forces of 1.01 eV/Å (rms). Relaxing them in r²SCAN moved atoms by up to 0.32 Å. That took 5 steps for the vacancy and 4 steps for the saddle.", "No barrier is given for all three directions, since Al's sites don't join up in all three directions by hops of up to 5.9 Å, the longest that the search follows in so small a supercell.", "The potential's own barrier is rough, as any over 3 eV is, since a potential learns few cells that are so squeezed."]}, "run_times": {"this_property": ["The learned potential PET-MAD, relaxations and nudged elastic bands for a vacancy's hops, then single points of the smaller cell in PET-OMat (79 atoms, minima and saddles relaxed again with 319 atoms): 8.3 min on 16 vCPUs (AMD EPYC).", "The learned potential PET-OMat, relaxations and nudged elastic bands for a vacancy's hops, then single points of the smaller cell in PET-MAD (79 atoms, at least 2 paths, minima and saddles relaxed again with 319 atoms): 4.8 min on 16 vCPUs (Intel Xeon).", "The learned potential PET-OMat, finite-difference Hessian to precondition DFT's steps, 3 runs (79 atoms): 66 to 68 s each on 4 vCPUs (AMD EPYC), summing to 3.3 min.", "r²SCAN single point, 19 runs (79 atoms, 1 k-point, charged cell): 17 to 22 s each on 4 vCPUs (AMD EPYC), summing to 6.3 min.", "Together these used 4.1 vCPU-hours."]}}